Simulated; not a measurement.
{"formula": "CdZn4Te4Se", "space_group": "Imm2", "property": "point defect", "of": {"defect": "Te on Se's site"}, "method": {"name": "r²SCAN+rVV10 supercell at one k-point, searched from several starting structures in PBEsol, corrected for its size, and set against HSE06's band edges", "program": "VASP 6.6.1, with our DFT code for the band edges and the permittivity, and pydefect 0.10.1 for the correction"}, "notes": ["Charges from +2 to −2 were calculated, in a supercell of 50 atoms whose images lie 10.5 Å apart. There, at one mean-value k-point, away from Γ, VASP relaxed 15 defect structures with PBEsol, and then, with r²SCAN+rVV10, the best at each charge that the defect held. A relaxation stops, often at its first step in the second functional, once it is predicted to gain under 4 meV more in the first or 8 meV in the second, and that gain is counted. One that runs out of steps may have up to 50 meV left. The size correction (after Kumagai and Oba) uses a static permittivity of 10.3.", "An electron that might trap itself beside it wasn't sought. Only the nearest neighbours are listed, so longer bonds may be left out.", "The remaining notes are on the crystal's structure and ground state.", "The gap in r²SCAN+rVV10 is typically 20 to 30% too narrow, by our tests.", "With spin–orbit coupling a gap in r²SCAN+rVV10 is usually too narrow, so it needn't be nearer the real one than the gap without."], "structure": {"cell": {"a": 4.304, "b": 21.417, "c": 6.097}, "sites": [["Cd", "2a", 0, 0, 0], ["Zn", "4d", 0, 0.2029, 0.0334], ["Zn", "4d", 0, 0.4032, 0.0313], ["Te", "4d", 0, 0.1029, 0.2845], ["Te", "4d", 0, 0.3027, 0.2844], ["Se", "2b", 0, 0.5, 0.2459]], "relaxed_in": "r²SCAN+rVV10", "starting_structure": "a calculated one, made by putting other elements into a structure from the Materials Project or the Crystallography Open Database and relaxing it with the learned potential PET-OMat"}, "values": {"host_band_gap_eV": 2.03, "stable_charges": [0], "transition_levels": [], "formation_energy_with_fermi_level_at_valence_band_top_eV": {"0": -0.03}, "formation_energy_with_fermi_level_in_mid_gap_eV": -0.03, "growth_for_these_energies": {"favours_the_defect": "most", "chemical_potentials_from_elements_at_0_K_eV": {"Te": 0.0, "Se": -0.59}, "in_equilibrium_with": ["the phases into which the crystal would decompose, in its place", "solid ZnSe from the Materials Project", "solid ZnTe from the Materials Project"]}}, "ground_state": {"method": "r²SCAN+rVV10", "program": "our DFT code", "energy_above_hull_meV_per_atom": 13, "magnetic_order": "none"}, "notes_on_the_results": {"notes": ["Aligned by the mean electrostatic potential, HSE06's valence-band top lies 0.26 eV below r²SCAN+rVV10's, and its conduction-band bottom 0.22 eV above r²SCAN+rVV10's, whose gap is 1.55 eV with the supercell's settings. These values leave out spin–orbit coupling, which narrows the ground state's gap by 0.23 eV. Unless it is said below, a deep level stays put while those edges move, so its depth changes by that edge's shift.", "The defect is neutral at every Fermi level, with no level in the gap.", "At a charge of 0, it has 2 Zn at 2.60 Å and 2 Cd at 2.78 Å, where Se had 2 Zn at 2.45 Å and 2 Cd at 2.65 Å.", "These energies put the crystal 13 meV per atom above its competing phases of other formulas, which is within the functional's error, so it is taken as level with them, which narrows the chemical potentials' range or fixes them.", "When neutral it costs about nothing, so it mixes freely with the host."], "on_the_method": {"known_error": "This sort of defect wasn't checked systematically, but donors' levels deeper than 0.1 eV were 0.4 eV from measured ones on average, and anion vacancies' 0.6 eV; formation energies were 0.5 eV off for Schottky and Frenkel pairs, nearly all in halides, and a like calculation of neutral oxygen vacancies was 0.8 eV off."}}, "run_times": {"this_property": ["Our DFT code, r²SCAN single point, 2 runs (10 atoms): 8 s (36 k-points) and 19 s (200 k-points) on 4 vCPUs (AMD EPYC 9R45).", "Our DFT code, r²SCAN single point with band energies, 2 runs (10 atoms, 36 k-points): 14 s (bands at 4 k-points) and 42 s (bands at 60 k-points) on 4 vCPUs (Intel Xeon).", "Our DFT code, HSE06 single point (10 atoms, 48 k-points): 87 s on 16 vCPUs (AMD EPYC).", "Our DFT code, r²SCAN single point with band energies (10 atoms, 100 k-points, bands at 4 k-points): 13 s on 4 vCPUs (AMD EPYC).", "Our DFT code, r²SCAN DFPT Γ-point phonons, permittivity and Born charges with their ground state (10 atoms, 64 k-points, 432-point k-mesh for the density and further k-points of its own for the field's response): 2.0 min on 16 vCPUs (AMD EPYC).", "pydefect, finite-size charge corrections, 12 runs: 2 s each on 4 vCPUs (Intel Xeon), summing to 24 s.", "Its runs, timed or not, include those on the perfect crystal, and any on an element, but not those behind its hull of competing phases."]}}